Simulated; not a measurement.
{"material": "amorphous Tm₀.₈Ta₀.₂O₁.₇ on 4H-SiC", "family": "amorphous insulators on GaN and silicon carbide", "design": {"channel": "4H-SiC", "host": "Tm", "guest": "Ta", "share": 0.2, "nitrogen": 0}, "what": "one cell of amorphous Tm₀.₈Ta₀.₂O₁.₇", "formula": "Ta7Tm29O61", "method": "Quenched from the melt with the learned potential PET-MAD, which also gave the vibrations, and relaxed with its cell in r²SCAN (our DFT code). The gap with vibrations is from one snapshot, so its difference from the gap at rest is noisy. A gap is at Γ. It passes over one filled level for every 20 anions, and up to as many empty ones that are spread over fewer than ten atoms. The optical permittivity is from r²SCAN in VASP.", "check_against_measurements": {"summary": "Barriers for holes were compared with 18 photoemission values from three groups, mostly of simple oxides on GaN. A change of insulator within one group's values was 0.63 eV off, against 1.03 eV for predicting no change, but among the metal oxides alone it was hardly better than predicting no change. Barriers for electrons failed the same check (1.6 eV off, no better than no change), and oxynitrides, the interface's own dipole and the other properties are unchecked.", "properties": {"barrier for holes": {"bar": "missed, with an error in a change of 0.63 eV, where 0.5 was allowed and predicting no change gives 1.03", "least_change_taken_as_resolved": "0.65 eV"}}, "failed": {"barrier for electrons": "an error in a change of 1.63 eV, against a bar of 0.50 and 1.60 for predicting no change"}}, "known_limit": "Against 12 measured cases on GaN and SiC, ten of this method's conduction edges were within about 0.8 eV, as often high as low. MgO's was about 3 eV too low, and that of an oxide of Al and Ti 1.5 eV too high. So a change in the barrier for electrons between insulators was no better than predicting none. Where our DFT code holds a lanthanide's 4f shell in the core, it uses pslibrary's PAW files with an added f projector. That projector was set by agreement with VASP, so a repeat in VASP isn't wholly independent.", "caveats": ["The learned potential treated Tm as Lu. DFT has Tm with its 4f shell in the core, so the edges leave out any 4f levels.", "By our own rule, a cell is partly crystallised if its cations' strongest Bragg peak is over half a perfect crystal's. Glassy ones have 0.15 to 0.4 of it, and some lie between.", "The hybrid's gaps of these glasses can miss those of real films by about 2 eV either way. Silica's is 9.9 eV against a measured 8.9 (Afanas'ev and Stesmans, 2000), and MgO's barriers on GaN are 2.3 eV for holes and 0.1 for electrons, against a measured 1.2 and 2.8 (Supardan and colleagues, 2019)."], "quench_ps": 14.7, "partly_crystallised": false, "density_g_cm3": 9.054, "optical_permittivity_zz": 3.903, "gap_ev": {"r2scan": 4.16, "hse06": 5.239, "dielectric_dependent_pbe0": 6.061, "dielectric_dependent_pbe0_with_vibrations": 5.925}, "cations": {"Ta": {"anions_around": 5.857, "median_bond_angstrom": 1.964}, "Tm": {"anions_around": 6.793, "median_bond_angstrom": 2.263}}, "largest_force_left_ev_angstrom": 0.023, "structure_from_learned_potential": {"lattice_angstrom": [[10.918, 0.0, 0.0], [0.0, 10.918, 0.0], [0.0, 0.0, 10.918]], "sites_fractional": [["O", 0.4103, 0.1125, 0.6006], ["Tm", 0.7968, 0.2511, 0.8646], ["O", 0.4579, 0.3044, 0.8268], ["O", 0.1656, 0.9808, 0.906], ["Tm", 0.7002, 0.7465, 0.0329], ["Tm", 0.3572, 0.5909, 0.4764], ["O", 0.8998, 0.2424, 0.1867], ["Tm", 0.0775, 0.2545, 0.99], ["O", 0.3937, 0.0497, 0.8752], ["O", 0.9599, 0.3754, 0.4901], ["Tm", 0.2592, 0.0894, 0.737], ["O", 0.3972, 0.7296, 0.6184], ["O", 0.3577, 0.4285, 0.352], ["O", 0.0947, 0.9197, 0.3833], ["O", 0.643, 0.8565, 0.8691], ["Tm", 0.8155, 0.4045, 0.1119], ["Tm", 0.8909, 0.8956, 0.3177], ["Tm", 0.1755, 0.756, 0.2836], ["O", 0.202, 0.6204, 0.1353], ["Tm", 0.5582, 0.0618, 0.2476], ["O", 0.8616, 0.6043, 0.4899], ["O", 0.9565, 0.1283, 0.4784], ["Tm", 0.3636, 0.6136, 0.0259], ["Ta", 0.3009, 0.9612, 0.0103], ["O", 0.0691, 0.0951, 0.6874], ["O", 0.2181, 0.2583, 0.8523], ["O", 0.673, 0.1068, 0.7848], ["O", 0.4523, 0.4292, 0.0356], ["O", 0.728, 0.7581, 0.3044], ["Tm", 0.0096, 0.6183, 0.0586], ["Tm", 0.0513, 0.5535, 0.5464], ["O", 0.58, 0.8841, 0.1376], ["Ta", 0.8386, 0.0879, 0.1276], ["O", 0.9838, 0.7379, 0.2265], ["O", 0.2253, 0.554, 0.6396], ["O", 0.2072, 0.1233, 0.0963], ["O", 0.3677, 0.7566, 0.3515], ["O", 0.7653, 0.0673, 0.2928], ["O", 0.1925, 0.2873, 0.5914], ["Tm", 0.7085, 0.7309, 0.5087], ["Tm", 0.5608, 0.2368, 0.659], ["Tm", 0.3079, 0.4008, 0.7244], ["Ta", 0.5365, 0.7631, 0.2774], ["O", 0.0958, 0.705, 0.8814], ["O", 0.21, 0.3682, 0.0744], ["O", 0.6929, 0.3057, 0.5188], ["Tm", 0.0387, 0.9322, 0.5787], ["O", 0.7773, 0.7313, 0.7081], ["Tm", 0.1805, 0.4372, 0.2513], ["Tm", 0.4113, 0.9143, 0.5261], ["O", 0.9912, 0.4807, 0.2061], ["O", 0.884, 0.7351, 0.9381], ["O", 0.3487, 0.8056, 0.9473], ["O", 0.4019, 0.558, 0.8297], ["O", 0.3115, 0.0434, 0.3666], ["O", 0.6261, 0.6013, 0.9045], ["O", 0.9427, 0.5388, 0.7237], ["Tm", 0.2396, 0.7336, 0.7376], ["Ta", 0.9376, 0.7051, 0.77], ["O", 0.6732, 0.3745, 0.7635], ["O", 0.6819, 0.1283, 0.0673], ["O", 0.5918, 0.8635, 0.6138], ["Ta", 0.1699, 0.0638, 0.2647], ["O", 0.0571, 0.7376, 0.635], ["O", 0.8319, 0.9136, 0.0913], ["O", 0.9323, 0.3763, 0.9574], ["O", 0.5148, 0.6644, 0.1349], ["Ta", 0.0226, 0.2353, 0.5945], ["Tm", 0.5565, 0.7023, 0.742], ["O", 0.9224, 0.1111, 0.9637], ["O", 0.5555, 0.6208, 0.3889], ["O", 0.5144, 0.2254, 0.3445], ["O", 0.2338, 0.9052, 0.164], ["O", 0.6293, 0.5762, 0.6125], ["Tm", 0.3567, 0.2559, 0.0069], ["O", 0.6749, 0.3514, 0.9929], ["Tm", 0.5751, 0.0172, 0.9461], ["O", 0.0022, 0.0271, 0.2023], ["Tm", 0.5645, 0.4098, 0.3929], ["O", 0.1673, 0.594, 0.3965], ["O", 0.9019, 0.2829, 0.7061], ["O", 0.7417, 0.4189, 0.2997], ["O", 0.5435, 0.9146, 0.3746], ["Tm", 0.3387, 0.237, 0.4409], ["Tm", 0.7853, 0.4558, 0.621], ["Tm", 0.8536, 0.5939, 0.2965], ["Tm", 0.9852, 0.9154, 0.9514], ["O", 0.8479, 0.888, 0.5147], ["Ta", 0.5621, 0.4406, 0.8977], ["O", 0.4386, 0.3756, 0.573], ["O", 0.9366, 0.9011, 0.7668], ["O", 0.8062, 0.5958, 0.1048], ["O", 0.1673, 0.2298, 0.3188], ["Tm", 0.8299, 0.2526, 0.3792], ["O", 0.4331, 0.0735, 0.0906], ["Tm", 0.746, 0.9343, 0.7064], ["O", 0.2377, 0.9137, 0.6442]]}, "structure_after_r2scan": {"lattice_angstrom": [[10.875, -0.073, 0.167], [-0.073, 10.934, -0.096], [0.167, -0.096, 11.019]], "sites_fractional": [["O", 0.4097, 0.1083, 0.5959], ["Tm", 0.7995, 0.2526, 0.8637], ["O", 0.4551, 0.3014, 0.8223], ["O", 0.1675, 0.9685, 0.8966], ["Tm", 0.6993, 0.7478, 0.0374], ["Tm", 0.354, 0.5979, 0.4759], ["O", 0.8964, 0.2464, 0.1788], ["Tm", 0.0694, 0.2601, 0.0015], ["O", 0.3917, 0.0519, 0.8679], ["O", 0.9665, 0.3746, 0.4895], ["Tm", 0.2545, 0.0908, 0.7346], ["O", 0.4008, 0.7289, 0.6262], ["O", 0.3532, 0.43, 0.3619], ["O", 0.0999, 0.9285, 0.378], ["O", 0.6479, 0.8567, 0.8735], ["Tm", 0.8033, 0.4071, 0.1131], ["Tm", 0.8904, 0.9033, 0.318], ["Tm", 0.1794, 0.7597, 0.2812], ["O", 0.2062, 0.6203, 0.1358], ["Tm", 0.5388, 0.0631, 0.25], ["O", 0.8641, 0.6023, 0.491], ["O", 0.9511, 0.1274, 0.4737], ["Tm", 0.371, 0.6127, 0.0259], ["Ta", 0.3007, 0.9567, 0.0014], ["O", 0.0651, 0.0913, 0.6793], ["O", 0.212, 0.2581, 0.8551], ["O", 0.6754, 0.106, 0.7833], ["O", 0.4493, 0.4263, 0.0319], ["O", 0.7299, 0.7599, 0.3099], ["Tm", 0.012, 0.6169, 0.0569], ["Tm", 0.0528, 0.5526, 0.5491], ["O", 0.5805, 0.8838, 0.1473], ["Ta", 0.8297, 0.0884, 0.1297], ["O", 0.9873, 0.7431, 0.2268], ["O", 0.227, 0.5534, 0.639], ["O", 0.2036, 0.1212, 0.088], ["O", 0.3677, 0.7647, 0.3605], ["O", 0.7605, 0.0727, 0.2942], ["O", 0.1945, 0.2802, 0.5928], ["Tm", 0.71, 0.7263, 0.5115], ["Tm", 0.5618, 0.231, 0.6574], ["Tm", 0.3076, 0.3996, 0.723], ["Ta", 0.5409, 0.7674, 0.2842], ["O", 0.0956, 0.6934, 0.88], ["O", 0.2105, 0.366, 0.08], ["O", 0.6963, 0.303, 0.5197], ["Tm", 0.0425, 0.9258, 0.5763], ["O", 0.7769, 0.7275, 0.7106], ["Tm", 0.1797, 0.44, 0.2542], ["Tm", 0.421, 0.9095, 0.5358], ["O", 0.9924, 0.4812, 0.2027], ["O", 0.8845, 0.7369, 0.942], ["O", 0.3577, 0.8023, 0.9393], ["O", 0.4068, 0.5508, 0.828], ["O", 0.3264, 0.0558, 0.3359], ["O", 0.6203, 0.6021, 0.9113], ["O", 0.9398, 0.5377, 0.7242], ["Tm", 0.2372, 0.7368, 0.7399], ["Ta", 0.9357, 0.7035, 0.7745], ["O", 0.6741, 0.3717, 0.7627], ["O", 0.6759, 0.1277, 0.0692], ["O", 0.5963, 0.8611, 0.6199], ["Ta", 0.1702, 0.0664, 0.2562], ["O", 0.0584, 0.7353, 0.6388], ["O", 0.8306, 0.914, 0.0958], ["O", 0.9289, 0.3806, 0.9592], ["O", 0.5123, 0.6656, 0.1435], ["Ta", 0.0215, 0.2318, 0.5889], ["Tm", 0.5573, 0.6995, 0.7481], ["O", 0.9184, 0.1117, 0.9629], ["O", 0.5528, 0.6249, 0.3954], ["O", 0.5183, 0.2348, 0.3432], ["O", 0.2294, 0.903, 0.1534], ["O", 0.6282, 0.5708, 0.6128], ["Tm", 0.3519, 0.2522, 0.9998], ["O", 0.6709, 0.3505, 0.9884], ["Tm", 0.5743, 0.0204, 0.9398], ["O", 0.9991, 0.0337, 0.2003], ["Tm", 0.5678, 0.4143, 0.4069], ["O", 0.1657, 0.6001, 0.3961], ["O", 0.9023, 0.2835, 0.7021], ["O", 0.7452, 0.4229, 0.3057], ["O", 0.5468, 0.9199, 0.3808], ["Tm", 0.3392, 0.2383, 0.4374], ["Tm", 0.7872, 0.4544, 0.6213], ["Tm", 0.8608, 0.5969, 0.2978], ["Tm", 0.9824, 0.9201, 0.9532], ["O", 0.8519, 0.8851, 0.5169], ["Ta", 0.5604, 0.4384, 0.8933], ["O", 0.4417, 0.3664, 0.5753], ["O", 0.9392, 0.8968, 0.769], ["O", 0.8062, 0.5984, 0.1094], ["O", 0.1643, 0.2302, 0.3182], ["Tm", 0.8329, 0.2548, 0.3763], ["O", 0.4295, 0.0672, 0.0823], ["Tm", 0.7524, 0.9321, 0.7075], ["O", 0.238, 0.9121, 0.6404]]}, "run_times": ["r²SCAN and HSE06 on the channel's crystal in our DFT code (8 atoms): 8 s on 16 vCPUs (Intel Xeon).", "melt, quench and vibrations of the glass with PET-MAD, 6 runs (97 atoms): 732 to 1,465 s each on 4 vCPUs (AMD EPYC, Intel Xeon).", "r²SCAN relaxation of the glass in our DFT code, 6 runs (97 atoms): 130 to 481 s each on 16 vCPUs (AMD EPYC, Intel Xeon).", "levels of the glass in our DFT code, once with HSE06 and twice with dielectric-dependent PBE0, 6 runs (97 atoms): 181 to 296 s each on 16 vCPUs (AMD EPYC).", "melt and quench of the insulator on the channel with PET-MAD, 10 runs (272 atoms): 606 to 1,728 s each on 16 vCPUs (AMD EPYC, Intel Xeon).", "r²SCAN relaxation of the stack in our DFT code, 10 runs (368 atoms): 291 to 757 s each on 16 vCPUs (Intel Xeon)."]}